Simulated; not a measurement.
{"formula": "HoPaSe4", "space_group": "C2/m", "property": "band gap", "method": {"name": "HSE06, without phonons or spin–orbit coupling, but for the values that name the coupling", "program": "our DFT code", "known_error": "In our three tests on gaps that end in an empty f level, HSE06 without spin–orbit coupling lay 0 to 1.1 eV above the measured optical gap."}, "notes": ["Real 4f levels can lie within the gap, and absorb light below it.", "Coordinates of k are in the reciprocal axes of the conventional cell.", "The remaining notes are on the crystal's structure and ground state.", "Few compounds of Pa have been made, so a missing competing phase is likelier than usual.", "Ho is calculated as trivalent, with its 4f electrons held in the core, so their moment and levels are left out. Its PAW file is pslibrary's, regenerated with an added f projector that was set by agreement with VASP.", "The ground state's values with spin–orbit coupling are our DFT code's without it, plus the changes that VASP finds in r²SCAN, since our DFT code can't add it with our PAW files that hold 4f electrons in the core."], "caution": "The crystal's structure or ground state is in some doubt; see the notes after the results.", "structure": {"cell": {"a": 14.223, "b": 4.142, "c": 7.022, "beta": 120.06}, "sites": [["Ho", "2a", 0, 0, 0], ["Pa", "2d", 0, 0.5, 0.5], ["Se", "4i", 0.1244, 0, 0.7838], ["Se", "4i", 0.3781, 0, 0.7015]], "relaxed_in": "r²SCAN+rVV10", "starting_structure": "a calculated one from the Alexandria database"}, "values": {"band_gap_eV": 1.89, "gap_type": "indirect", "valence_top_at": "zone-boundary point k = (1, 0, −0.5)", "conduction_bottom_at": "zone-boundary point k = (0.5, 0.5, 0)", "least_direct_gap_eV": 1.98, "least_direct_gap_at": "zone-boundary point k = (1, 0, −0.5)", "band_gap_with_spin_orbit_eV": 1.66, "least_direct_gap_with_spin_orbit_eV": 1.8}, "ground_state": {"method": "r²SCAN+rVV10", "program": "our DFT code", "energy_above_hull_meV_per_atom": 22, "band_gap_eV": 1.17, "band_gap_with_spin_orbit_eV": 0.93, "magnetic_order_without_4f_moments": "none"}, "notes_on_the_results": {"notes": ["The gap with spin–orbit coupling is HSE06's, less the 0.23 eV that the coupling takes from the gap in VASP's r²SCAN on this structure. That is only an estimate, and may be too wide, since VASP's band edges weren't searched for. The least direct gap with it is estimated in the same way. The coupling can't be added in our DFT code, since our PAW files with 4f electrons in the core are only scalar-relativistic.", "The remaining notes are on the crystal's structure and ground state.", "The ground state's band edges weren't searched for again with spin–orbit coupling, so its gap with that may be too wide."]}, "run_times": {"this_property": ["Our DFT code, HSE06 single point with band energies (6 atoms, 108 k-points, bands at 5 k-points): 6.7 min on 16 vCPUs (Intel Xeon)."]}}